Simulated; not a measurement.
{"formula": "SiC", "space_group": "F-43m", "property": "the optical frequencies, with the atoms that move in each", "method": {"name": "lattice dynamics at Γ, starting from the crystal as relaxed in optB86b-vdW", "program": "VASP 6.6.1", "run_in": "optB86b-vdW", "as_run": ["VASP calculated the vibrations at Γ from displacements in optB86b-vdW, for the relaxed crystal."], "in_general": "The harmonic frequencies at the zone centre of the primitive cell are calculated in the ground state's own method and magnetic order, for a metal or an insulator. They leave out the longitudinal shift, anharmonicity and the rest of the zone, so they can't show that a crystal is stable. Against 15 or more crystals' measurements, r²SCAN's and HSE06's highest frequency was typically 2 or 3% off, more if soft. Our DFT code gives the force constants, or VASP the forces on displaced atoms, from which our own scripts take them. The scripts impose the crystal's symmetry and the acoustic sum rule, and find the modes."}, "notes": ["VASP calculated the vibrations at Γ from displacements in optB86b-vdW, for the relaxed crystal."], "values": {"lowest_optical_vibration_at_Γ_in_cm⁻¹": 780, "highest_vibration_at_Γ_without_the_longitudinal_shift_in_cm⁻¹": 780}, "structure": {"cell": {"a": 4.374}, "sites": [["Si", "4a", 0, 0, 0], ["C", "4c", 0.25, 0.25, 0.25]], "relaxed_in": "optB86b-vdW", "starting_structure": "a measured one from the Crystallography Open Database"}, "notes_on_the_results": {"notes": ["Optical vibrations at Γ in cm⁻¹: 780 (×3). Its kinetic energy is 70% C and 30% Si. In a polar crystal these are the transverse frequencies.", "Each element's frequency in cm⁻¹, if one of its atoms moved in every primitive cell, all in step, with the other atoms held, as a root mean square over sites and directions: Si 427 and C 653. That leaves out the forces between an atom and its own copies, the nearest 3.1 Å away, so an atom that moved alone could be far faster. The root mean square of all the frequencies at Γ, with the three acoustic ones as zero, is 551 cm⁻¹."]}, "run_times": {"this_calculation": ["VASP, optB86b-vdW forces in one displaced cell for Γ phonons, 2 runs (2 atoms, 432 k-points): 13 to 15 s each on 16 vCPUs (AMD EPYC)."]}}